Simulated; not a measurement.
{"material": "amorphous SiO₂/largely crystalline HfO₂ with an oxide layer of 75% Ge and 25% Dy", "family": "dipole layers between amorphous silica and largely crystalline hafnia", "design": {"dopant": "Dy", "codopant": "Ge", "share": 75}, "added_cations_1e14_per_cm2": {"Dy": 1.81, "Ge": 5.44}, "method": "Learned potentials made this structure. NEP89 quenched the two films, and PET-MAD relaxed them, and then, with every mass set to 25 u, melted the middle of the stack at 5000 K, held it at 3200 K for 4.5 ps, cooled it to 1400 K in 9 ps and then to 100 K, and relaxed it. r²SCAN in our DFT code at 500 eV (PAW, Γ point, dipole correction) then relaxed it for up to 12 steps, towards 0.12 eV/Å. Atoms tagged 0 stayed where the potentials put them, and those tagged 2 moved as one body. The undoped stacks' and crystalline oxides' values were calculated beforehand in our DFT code, with the same PAW files. A threshold shift is the vacuum step of a blank, which is the same stack with a layer of HfO₂, less this stack's. The learned potential is poor for open 4f shells, so it melted Y in place of Dy, and only the DFT relaxation tells the two apart. There Dy is trivalent, with its 4f electrons held in the core, so their levels are left out of the gap.", "check_against_measurements": "This method missed its check: for six elements, differences between mean shifts were 0.32 V off, where 0.25 was allowed and predicting no change gives 0.44. That supports a large change's direction, and not its size. The other quantities are unchecked. Measured with Dy alone, in other stacks: about −0.25 V from a 1 nm cap, of which an unknown share reached the interface (Van Elshocht et al., Journal of Vacuum Science and Technology B 27, 209, 2009). No measured shift was compared for Ge.", "limits": "There is no silicon channel, gate metal or fixed charge, and the layer was put at the interface by hand. The potentials have no explicit long-range electrostatics. PET-MAD's energies favour large dipoles more than r²SCAN's do, so it probably exaggerates differences between layers. The slab's free faces can set its gap. The melt's height is fixed by an assumed volume for each oxide, which the added thickness mostly repeats.", "note": "This is one small glass. Its step scatters from glass to glass by 0.6 to 1.2 V, depending on the layer, so only the mean of many is a prediction. A state's shares are as our DFT code divides it among the atoms, and another division would give other shares.", "caution": "Some of these results are doubtful; see the notes after them.", "zero_of_the_shifts": "The blank only adds HfO₂ to HfO₂, which should shift nothing, yet its vacuum step lies 0.26 ± 0.05 V from that of the stack with no layer, for an unknown cause. So the zero of these shifts is unsure by about that much, and those from the blank were mostly more negative than the measured ones. This layer's mean shift is negative from the blank and positive from the stack with no layer, so the calculation doesn't show which way it moves a threshold.", "threshold_shift_of_all_cells_V": {"mean": -0.14, "standard_error": 0.072, "cells": 127, "mean_from_the_stack_with_no_layer": 0.128}, "r2SCAN": {"vacuum_step_hafnia_less_silica_eV": 0.253, "slab_gap_eV": 2.037, "highest_filled_state_shares": {"Si": 0.0, "O": 0.95, "Hf": 0.04, "Ge": 0.01, "Dy": 0.0}, "lowest_empty_state_shares": {"Si": 0.04, "O": 0.51, "Hf": 0.02, "Ge": 0.43, "Dy": 0.0}, "threshold_shift_V": -1.494, "largest_force_left_eV_per_angstrom": 0.118, "dopants": {"Dy": {"effective_coordination_number": 5.67, "oxygen_bond_angstrom": 2.275, "share_of_its_oxygens_on_Si": 0.08, "share_of_its_oxygens_on_Hf": 1.0}, "Ge": {"effective_coordination_number": 3.98, "oxygen_bond_angstrom": 1.762, "share_of_its_oxygens_on_Si": 0.45, "share_of_its_oxygens_on_Hf": 0.45}}, "Si_O_Si_bridges": 41, "oxygens_on_one_Si": 14, "O_O_bonds": 0}, "structure_from_the_learned_potentials": {"cell_angstrom": [10.5, 10.5, 29.0], "elements": "Si Si O O O O Si Si O Si Si Si O O Si O O O O O Si Si Si O Si Si O O Si Si O Si O O O O O Si Si O O O O O O O O O O O Si O Si O O O Si O O O Si O O O O O O O O Si Si O O O O O Hf Hf Hf O O O Hf O O O O O Hf O Hf O Hf O O O O Hf O O Hf O Hf Hf Hf O O Hf Hf O Hf O O O O O Hf O O O O O Hf Hf Hf O Hf O Hf O O O O O O Hf O O O O O Hf O Hf Ge O O Dy O Ge O Dy O O O Ge Ge O Ge O O O O O O Ge O", "tags": "11101110100010000010101010011111000100001110011001001010010111100110010111211111121212222121212112221222111211222212111221212112221111222222112111111111111111111111111", "positions_angstrom": [[7.201, 1.692, 14.416], [8.104, 1.061, 9.208], [1.801, 5.677, 9.503], [2.651, 1.291, 7.185], [6.11, 8.815, 12.264], [0.152, 1.446, 12.159], [6.577, 7.501, 11.389], [8.625, 1.405, 6.076], [4.222, 10.474, 17.682], [2.862, 2.906, 7.116], [1.826, 6.92, 8.468], [10.411, 3.842, 6.026], [7.615, 6.614, 12.206], [6.499, 3.457, 7.349], [7.624, 4.631, 7.393], [4.256, 3.054, 6.194], [7.015, 5.874, 6.569], [8.949, 10.359, 5.653], [8.078, 1.198, 13.086], [7.37, 8.236, 5.527], [1.511, 1.724, 11.3], [3.783, 0.12, 7.223], [2.42, 4.225, 9.866], [3.461, 9.398, 6.192], [9.259, 0.582, 12.124], [7.291, 8.768, 8.734], [8.755, 1.414, 7.719], [8.298, 5.062, 13.999], [8.721, 5.451, 12.465], [7.481, 3.969, 10.236], [2.74, 1.977, 12.3], [4.873, 5.146, 11.577], [2.096, 7.242, 5.322], [6.136, 8.044, 7.844], [7.091, 1.838, 5.59], [2.356, 6.081, 13.406], [9.135, 4.276, 6.939], [0.604, 6.722, 5.81], [6.324, 7.329, 6.38], [3.176, 3.6, 8.574], [4.726, 5.109, 13.201], [9.499, 9.565, 12.691], [7.449, 2.428, 9.772], [7.843, 4.937, 8.957], [9.776, 2.42, 5.444], [7.403, 7.997, 10.118], [1.368, 3.096, 10.399], [1.421, 3.504, 6.609], [3.222, 7.095, 7.645], [8.599, 4.26, 11.386], [3.409, 7.758, 6.167], [8.639, 8.682, 7.774], [9.659, 8.948, 14.206], [4.869, 7.239, 5.658], [1.702, 8.359, 9.299], [10.0, 7.893, 5.545], [8.78, 8.806, 6.126], [1.807, 0.417, 10.312], [7.026, 10.352, 8.981], [6.067, 4.244, 10.975], [3.513, 5.377, 14.321], [6.512, 0.528, 15.42], [3.514, 4.534, 11.007], [5.224, 0.85, 6.998], [3.758, 9.966, 8.684], [10.23, 6.005, 12.463], [3.488, 9.051, 11.119], [0.204, 5.249, 5.189], [0.657, 6.54, 7.427], [2.628, 9.607, 9.811], [5.748, 2.313, 6.477], [8.959, 0.525, 10.502], [6.481, 4.168, 18.278], [6.297, 2.471, 20.188], [8.006, 2.465, 23.806], [4.711, 8.938, 15.528], [7.695, 5.926, 18.428], [4.896, 4.176, 19.586], [4.957, 7.728, 19.668], [8.309, 5.598, 16.442], [3.674, 7.639, 17.852], [2.756, 5.97, 23.799], [10.187, 7.727, 19.666], [10.448, 2.468, 23.748], [1.113, 4.37, 18.009], [8.008, 5.964, 23.801], [2.75, 9.469, 23.803], [10.402, 7.721, 21.792], [9.153, 7.717, 23.378], [9.596, 10.235, 15.194], [6.566, 9.465, 22.278], [0.46, 2.243, 16.142], [9.154, 0.714, 23.38], [1.102, 5.891, 20.135], [7.679, 4.212, 21.989], [6.146, 7.49, 17.801], [9.169, 9.546, 19.847], [3.9, 0.716, 23.378], [5.152, 0.715, 21.794], [7.681, 0.713, 21.992], [9.596, 3.866, 15.988], [5.152, 7.714, 21.791], [3.9, 7.718, 23.375], [3.902, 4.217, 23.38], [10.451, 0.745, 19.705], [6.324, 9.359, 20.026], [1.546, 0.85, 18.437], [1.316, 5.97, 22.272], [3.97, 2.297, 13.832], [6.35, 6.087, 20.061], [6.566, 5.964, 22.277], [7.68, 7.716, 21.99], [5.152, 4.215, 21.795], [10.403, 0.716, 21.792], [3.773, 9.438, 19.856], [10.449, 5.969, 23.745], [2.365, 5.962, 18.486], [1.119, 9.43, 20.089], [3.788, 6.014, 19.943], [2.43, 7.72, 21.984], [2.431, 0.719, 21.987], [1.056, 2.55, 20.211], [6.565, 2.462, 22.278], [7.604, 2.485, 18.62], [1.314, 9.47, 22.273], [9.102, 5.802, 19.827], [5.001, 0.634, 19.594], [10.444, 9.47, 23.748], [1.317, 2.468, 22.275], [2.755, 2.469, 23.804], [9.385, 0.655, 17.777], [9.058, 2.342, 19.936], [6.547, 0.858, 18.206], [1.16, 7.667, 18.25], [5.191, 9.465, 23.746], [9.153, 4.214, 23.376], [5.197, 2.465, 23.752], [5.199, 5.969, 23.751], [8.001, 9.465, 23.811], [2.431, 4.218, 21.989], [9.059, 3.865, 17.945], [10.367, 4.115, 19.657], [10.403, 4.214, 21.79], [2.314, 9.42, 18.298], [7.722, 6.427, 15.04], [3.648, 6.301, 15.65], [3.716, 4.5, 17.94], [2.548, 2.651, 17.482], [0.326, 5.198, 15.154], [4.863, 0.111, 16.021], [8.176, 2.594, 15.369], [7.757, 9.49, 18.253], [8.809, 7.626, 18.147], [0.501, 8.025, 14.264], [5.22, 6.669, 11.095], [4.881, 7.396, 16.386], [0.11, 0.509, 16.44], [3.773, 1.469, 15.655], [0.711, 6.327, 13.896], [3.148, 3.866, 14.787], [6.038, 6.631, 15.195], [5.926, 2.492, 13.797], [4.324, 0.184, 13.489], [3.932, 2.341, 19.298], [1.419, 9.868, 16.478], [4.587, 9.573, 12.306], [8.416, 7.974, 14.624]]}, "structure_after_r2SCAN": {"cell_angstrom": [10.5, 10.5, 29.0], "elements": "Si Si O O O O Si Si O Si Si Si O O Si O O O O O Si Si Si O Si Si O O Si Si O Si O O O O O Si Si O O O O O O O O O O O Si O Si O O O Si O O O Si O O O O O O O O Si Si O O O O O Hf Hf Hf O O O Hf O O O O O Hf O Hf O Hf O O O O Hf O O Hf O Hf Hf Hf O O Hf Hf O Hf O O O O O Hf O O O O O Hf Hf Hf O Hf O Hf O O O O O O Hf O O O O O Hf O Hf Ge O O Dy O Ge O Dy O O O Ge Ge O Ge O O O O O O Ge O", "tags": "11101110100010000010101010011111000100001110011001001010010111100110010111211111121212222121212112221222111211222212111221212112221111222222112111111111111111111111111", "positions_angstrom": [[7.593, 1.62, 14.302], [8.162, 1.014, 9.196], [1.802, 5.661, 9.484], [2.651, 1.291, 7.185], [6.369, 8.695, 12.302], [0.37, 1.387, 12.141], [6.829, 7.39, 11.426], [8.625, 1.405, 6.076], [4.822, 10.244, 17.361], [2.862, 2.906, 7.116], [1.826, 6.92, 8.468], [10.411, 3.842, 6.026], [8.026, 6.53, 12.011], [6.499, 3.457, 7.349], [7.624, 4.631, 7.393], [4.256, 3.054, 6.194], [7.015, 5.874, 6.569], [8.949, 10.359, 5.653], [8.36, 1.153, 12.923], [7.37, 8.236, 5.527], [1.737, 1.719, 11.333], [3.783, 0.12, 7.223], [2.478, 4.246, 9.876], [3.461, 9.398, 6.192], [9.507, 0.505, 11.992], [7.291, 8.768, 8.734], [8.755, 1.414, 7.719], [8.716, 4.889, 13.725], [9.106, 5.325, 12.218], [7.603, 3.888, 10.191], [2.989, 2.031, 12.274], [5.035, 5.016, 11.567], [2.096, 7.242, 5.322], [6.136, 8.044, 7.844], [7.091, 1.838, 5.59], [2.766, 5.974, 13.277], [9.135, 4.276, 6.939], [0.604, 6.722, 5.81], [6.324, 7.329, 6.38], [3.176, 3.6, 8.574], [4.884, 4.668, 13.155], [9.715, 9.458, 12.457], [7.484, 2.36, 9.737], [7.843, 4.937, 8.957], [9.776, 2.42, 5.444], [7.448, 7.955, 10.073], [1.491, 3.092, 10.451], [1.421, 3.504, 6.609], [3.222, 7.095, 7.645], [8.858, 4.128, 11.175], [3.409, 7.758, 6.167], [8.639, 8.682, 7.774], [10.048, 8.83, 13.942], [4.869, 7.239, 5.658], [1.757, 8.335, 9.344], [10.0, 7.893, 5.545], [8.78, 8.806, 6.126], [1.992, 0.378, 10.39], [7.026, 10.352, 8.981], [6.224, 4.129, 10.974], [3.753, 5.174, 14.299], [6.964, 0.337, 15.142], [3.664, 4.612, 10.888], [5.224, 0.85, 6.998], [3.758, 9.966, 8.684], [10.636, 5.818, 12.163], [3.698, 8.947, 11.103], [0.204, 5.249, 5.189], [0.657, 6.54, 7.427], [2.738, 9.544, 9.874], [5.748, 2.313, 6.477], [9.155, 0.505, 10.376], [7.156, 3.923, 17.953], [7.021, 2.227, 19.829], [8.76, 2.238, 23.444], [5.101, 8.781, 15.121], [8.397, 5.673, 18.162], [5.591, 3.939, 19.249], [5.642, 7.539, 19.332], [8.76, 5.369, 16.14], [4.327, 7.504, 17.559], [3.51, 5.742, 23.437], [10.876, 7.496, 19.319], [11.202, 2.24, 23.386], [1.762, 4.217, 17.629], [8.762, 5.736, 23.439], [3.504, 9.241, 23.441], [11.156, 7.493, 21.43], [9.907, 7.49, 23.016], [10.104, 10.092, 14.938], [7.32, 9.237, 21.916], [0.987, 2.061, 15.788], [9.908, 0.487, 23.018], [1.84, 5.669, 19.775], [8.433, 3.984, 21.627], [6.775, 7.339, 17.375], [9.866, 9.316, 19.468], [4.654, 0.489, 23.017], [5.906, 0.488, 21.432], [8.435, 0.485, 21.63], [10.158, 3.677, 15.709], [5.907, 7.487, 21.43], [4.654, 7.49, 23.014], [4.656, 3.99, 23.018], [11.089, 0.532, 19.364], [7.04, 9.13, 19.66], [2.096, 0.627, 18.008], [2.071, 5.742, 21.91], [4.37, 2.335, 13.713], [7.061, 5.891, 19.702], [7.32, 5.736, 21.915], [8.434, 7.489, 21.628], [5.906, 3.988, 21.433], [11.158, 0.489, 21.431], [4.458, 9.231, 19.534], [11.203, 5.742, 23.384], [3.073, 5.764, 18.12], [1.823, 9.226, 19.73], [4.507, 5.814, 19.577], [3.184, 7.493, 21.622], [3.185, 0.492, 21.625], [1.794, 2.341, 19.809], [7.319, 2.235, 21.917], [8.29, 2.238, 18.238], [2.068, 9.242, 21.911], [9.824, 5.584, 19.545], [5.69, 0.415, 19.264], [11.198, 9.242, 23.386], [2.071, 2.241, 21.913], [3.509, 2.241, 23.442], [9.966, 0.49, 17.461], [9.758, 2.147, 19.575], [7.196, 0.626, 17.858], [1.82, 7.448, 17.886], [5.945, 9.237, 23.384], [9.907, 3.986, 23.014], [5.951, 2.237, 23.39], [5.953, 5.741, 23.39], [8.756, 9.238, 23.449], [3.185, 3.991, 21.627], [9.714, 3.737, 17.649], [11.083, 3.91, 19.324], [11.157, 3.987, 21.428], [2.946, 9.211, 17.958], [8.159, 6.235, 14.792], [4.102, 6.128, 15.539], [4.396, 4.264, 17.633], [3.143, 2.484, 17.235], [0.735, 5.132, 14.868], [5.319, -0.048, 15.688], [8.623, 2.424, 15.289], [8.419, 9.256, 17.885], [9.467, 7.366, 17.832], [0.92, 7.96, 13.811], [5.45, 6.556, 11.284], [5.434, 7.277, 16.063], [0.723, 0.326, 16.149], [4.267, 1.372, 15.46], [1.084, 6.244, 13.601], [3.36, 3.704, 14.843], [6.466, 6.5, 14.768], [6.335, 2.497, 13.792], [4.726, 0.259, 13.258], [4.617, 2.108, 18.982], [1.989, 9.625, 16.108], [4.823, 9.422, 12.307], [8.899, 7.79, 14.454]]}, "notes_on_the_results": {"known_limit": "Where our DFT code holds a lanthanide's 4f shell in the core, it uses pslibrary's PAW files with an added f projector. That projector was set by agreement with VASP, so a repeat in VASP isn't wholly independent. "}, "run_times": ["melt and quench of 2 cells with the learned potential PET-MAD, 64 runs (167 atoms): 2,056 to 4,812 s each on 4 vCPUs (AMD EPYC, Intel Xeon).", "r²SCAN relaxation in our DFT code, 127 runs (167 atoms): 103 to 2,742 s each on 16 vCPUs (AMD EPYC, Intel Xeon).", "HSE06 single point in our DFT code, 4 runs (167 atoms): 572 to 2,752 s each on 16 vCPUs (AMD EPYC, Intel Xeon)."]}